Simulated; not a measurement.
{"formula": "Ti2Rh5As", "space_group": "Pbam", "property": "orbital make-up of the electronic states", "method": {"name": "r²SCAN, with Löwdin's projections of the states", "program": "our DFT code", "known_error": "In our tests on 61 crystals, our DFT code and VASP agreed within 0.05 eV on a centre and 1 point on a share nine times in ten, but another choice of orbitals often changes a share by 10 to 60% of itself, and typically moves a centre by 0.1 eV, or by 0.3 for an early metal's d and 0.7 for a metal's p."}, "notes": ["Our DFT code projects the states on free atoms' orbitals, made orthogonal by Löwdin's method, and our own script averages over energy, so counts and shares are approximate.", "A shell's centre is the mean energy of the middle 80% of its filled states, over all its element's atoms, and its marks are the means around their 10% and 90% points. Its count includes its share of the bonds, so a formally empty shell has one too.", "Energies are from the Fermi level, and states are counted down to −12 eV, or −17 for Ti 3d, As 4s and As 4p. A shell may have gaps between its marks, so its centre is a mean and needn't be a level. Weight in a distant band can pull a mark far out, and the centre too.", "Densities of states are of both spins, and are converged to about 5%, except beside narrow peaks and in dips. Those at the Fermi level are averaged over about 0.1 eV, so beside a steep edge they take in its tail.", "The rest of the states lies in shells that aren't named, such as most elements' outer s, or in no orbital, as between the atoms. Most metals' empty p shells aren't projected on, so their neighbours' counts and shares take in part of that weight."], "values": {"filled_shells": {"Ti 3d": {"electrons_per_atom": 2.7, "centre_eV": -3.14, "lower_mark_eV": -5.4, "upper_mark_eV": -1.2}, "Rh 4d": {"electrons_per_atom": 8.3, "centre_eV": -3.23, "lower_mark_eV": -5.3, "upper_mark_eV": -1.2}, "As 4s": {"electrons_per_atom": 1.5, "centre_eV": -13.04, "lower_mark_eV": -13.4, "upper_mark_eV": -7.8}, "As 4p": {"electrons_per_atom": 3.5, "centre_eV": -5.63, "lower_mark_eV": -7.1, "upper_mark_eV": -2.0}}, "states_at_the_fermi_level_per_eV_per_atom": 0.11, "mean_states_per_eV_per_atom_in_ranges_from_the_fermi_level": {"−1.5 to 0 eV": 0.61, "−0.3 to 0 eV": 0.29, "0 to 0.3 eV": 0.14, "0 to 1.5 eV": 1.17}, "shares_at_the_fermi_level_percent": {"Rh 4d": 77, "Ti 3d": 15, "As 4p": 3, "the rest": 5}, "states_at_the_fermi_level_per_eV_per_atom_of_its_element": {"Ti 3d": 0.064, "Rh 4d": 0.13, "As 4s": 0.003, "As 4p": 0.025}}, "structure": {"cell": {"a": 5.423, "b": 10.526, "c": 3.934}, "sites": [["Ti", "4g", 0.1707, 0.1438, 0], ["Rh", "2b", 0, 0, 0.5], ["Rh", "4g", 0.1914, 0.3924, 0], ["Rh", "4h", 0.0723, 0.7418, 0.5], ["As", "2d", 0, 0.5, 0.5]], "relaxed_in": "r²SCAN", "starting_structure": "a calculated one from the Alexandria database"}, "ground_state": {"method": "r²SCAN", "program": "our DFT code", "energy_above_hull_meV_per_atom": 0, "magnetic_order": "none"}, "notes_on_the_results": {"notes": ["Within 1.5 eV of the Fermi level the density of states, per eV and atom and averaged over about 0.1 eV, is highest (1.95) at +0.95 eV. Within 1.5 eV of the Fermi level it is lowest (0.082) at +0.05 eV."]}, "run_times": {"this_property": ["Our DFT code, r²SCAN single point with density of states (16 atoms, 252 k-points, 1,428-point k-mesh for the density of states): 49 s on 16 vCPUs (AMD EPYC)."]}}